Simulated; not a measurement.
{"formula": "C7H8MnN4O3", "space_group": "P-1", "property": "magnetocrystalline anisotropy and orbital moments", "method": {"name": "r²SCAN with spin–orbit coupling, in the projected form, by second variation, without the spins' canting", "program": "dft", "known_error": "On insulators with first-row d³ or high-spin d⁵ ions in our tests, it missed the measured anisotropy by up to 0.35 meV per magnetic atom. On eight of those in the DFT code, second variation missed by up to 0.13 meV, which was half of that crystal's measured value, and gave the wrong sign for one with a tiny anisotropy. r²SCAN has no unique form for spins that can tilt. On 60 random magnets with small cells, in the DFT code but with older PAW data and coarser k-meshes, the spin–orbit part in its multicollinear form, which we trust less, differed from the projected form's by a median of 21%, and had the other sign for 6."}, "notes": ["These values belong to the calculated collinear order, which may well not be the real one, and another order would have others.", "In the calculated order, spins are opposed in all of the Mn1–Mn2 pairs at 3.79 Å. An element's sites are numbered as they come in the structure. The real crystal's pattern can be another.", "The anisotropy is for 0 K, and includes the dipolar energy.", "The remaining notes are on the crystal's structure and ground state.", "r²SCAN makes azides too stable beside N₂. So an azide can seem stable though the real one would release energy by giving off N₂.", "Without a U, the gap in r²SCAN+rVV10 of a compound with moments on an open d shell can be several times too narrow.", "r²SCAN+rVV10 can choose the wrong magnetic order, or give one to a crystal that really has none."], "values": {"anisotropy_constant_MJ_per_m3": 0.0026, "anisotropy_energy_meV_per_magnetic_atom": 0.0035, "easy_axis": "[0.74 1 0.70]", "hard_axis": "[−0.94 1 −0.07]", "direction_is_clear_of_the_known_error": false}, "structure": {"cell": {"a": 7.264, "b": 7.43, "c": 9.395, "alpha": 82.42, "beta": 72.81, "gamma": 62.15}, "sites": [["Mn", "1a", 0, 0, 0], ["Mn", "1e", 0.5, 0.5, 0], ["C", "2i", 0.0982, 0.7349, 0.5462], ["C", "2i", 0.1114, 0.688, 0.4051], ["C", "2i", 0.2094, 0.647, 0.7817], ["C", "2i", 0.216, 0.5863, 0.6357], ["C", "2i", 0.2451, 0.4895, 0.3496], ["C", "2i", 0.3472, 0.3879, 0.5802], ["C", "2i", 0.3625, 0.3396, 0.4384], ["O", "2i", 0.1336, 0.8353, 0.8052], ["O", "2i", 0.1508, 0.2067, 0.8848], ["O", "2i", 0.2809, 0.5105, 0.8771], ["N", "2i", 0.2636, 0.4433, 0.2033], ["N", "2i", 0.3039, 0.818, 0.0636], ["N", "2i", 0.3497, 0.9087, 0.1312], ["N", "2i", 0.3909, 0.9998, 0.1972], ["H", "2i", -0.0062, 0.8878, 0.5902], ["H", "2i", 0.0164, 0.8034, 0.3376], ["H", "2i", 0.1256, 0.5394, 0.1737], ["H", "2i", 0.1736, 0.3203, 0.9044], ["H", "2i", 0.2966, 0.1122, 0.8312], ["H", "2i", 0.2943, 0.2956, 0.1947], ["H", "2i", 0.4453, 0.2725, 0.6456], ["H", "2i", 0.4675, 0.186, 0.3951]], "relaxed_in": "r²SCAN+rVV10", "starting_structure": "a measured one from the Crystallography Open Database"}, "ground_state": {"method": "r²SCAN+rVV10", "program": "dft", "energy_above_hull_meV_per_atom": 212, "magnetic_order": "ferrimagnetic", "kind_of_order_is_decided_in_this_method": false}, "notes_on_the_results": {"notes": ["Spin–orbit coupling is added to the collinear state by second variation. In r²SCAN the spin moments within atomic spheres are Mn1 4.07, Mn2 −4.16 μB. Without spin–orbit coupling, and on a rough k-mesh, the gap is about 2.1 eV.", "The easiest direction comes out as [0.74 1 0.70]. Spins along [−0.88 −0.21 1] cost 0.0035 meV per magnetic atom more, and along [−0.94 1 −0.07], the hardest, 0.0765. The barrier between the first two is K = 0.0026 MJ/m³. K is less than semilocal functionals usually miss by in an insulator, so which direction is easier isn't settled.", "In meV per magnetic atom, the energy along [−0.88 −0.21 1] less that along [0.74 1 0.70] is made of +0.0051 from spin–orbit coupling in second variation and −0.0017 from the dipolar fields between the atoms (without a sample's shape). Half the change in each element's spin–orbit energy is Mn −0.0013, C +0.0000, O −0.0024, N +0.0089, H +0.0000. That splits what two elements cause together equally between them, and would add up to the first part if second order were exact.", "Orbital moments projected on orthogonalised (Löwdin) atomic orbitals are all under 0.002 μB.", "The dipolar part is summed over the spin density of the run without spin–orbit coupling. It leaves out each atom's field on itself, taking an atom to be all the points that lie nearest to it. With touching spheres as the atoms, it would be −0.0055 meV per magnetic atom, in place of −0.0017.", "In its projected form, r²SCAN sees the spin density only along the direction that is being tested, so a tilt of the spins away from that direction has no exchange field. Symmetry lets the spins cant when they lie along some of these directions. The projected form leaves out the energy of that canting, which can exceed the whole anisotropy, and reverse its sign. Second variation in the multicollinear form, which includes canting but can also give an ion a false anisotropy, above all one of spin ½, would make the whole energy along [−0.88 −0.21 1] less that along [0.74 1 0.70] +0.0065 meV per magnetic atom, in place of +0.0035, and [−0.11 0.64 1] the easiest direction.", "The finest k-mesh has 192 points, with a smearing of 0.05 eV. The directions are compared by their free energies at that smearing. The PAW data and the cutoff, of 594 eV, are the defaults of the DFT code.", "The remaining notes are on the crystal's structure and ground state.", "Its volume ends 6% smaller than in the measured structure from which it began. The calculation leaves out thermal and zero-point expansion."]}, "run_times": {"this_property": ["r²SCAN single point (46 atoms, 24 k-points, spin-polarised): 34 s on 8 vCPUs (Intel Xeon).", "NumPy and SciPy, dipolar sum over the spin density: 56 s on 8 vCPUs (Intel Xeon).", "r²SCAN single point with force-theorem magnetic anisotropy, continued from the converged state, 3 runs (46 atoms, 24 k-points, spin-polarised): from 1.9 min to 8.3 min (192-point k-mesh for the non-self-consistent bands) on 8 vCPUs (Intel Xeon), summing to 16 min.", "Together these used 2.4 vCPU-hours."]}}